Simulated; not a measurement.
{"formula": "Hf3Zr13", "space_group": "Amm2", "property": "relaxed structure and formation energy", "method": {"name": "r²SCAN", "program": "dft", "known_error": "On alloys and other crystals with few anions or none in our tests, it missed measured formation enthalpies by 0.05 eV per atom and volumes by 1.5% on average. Its competing phases and elements may have used any of our builds. Put on one zero, their energies agreed within 0.13 meV per atom in nine of ten, but about one magnetic run in fifty ended in another state."}, "notes": ["A learned potential took the relaxation's first steps, and DFT finished it. No distortion of lower symmetry was looked for, except any that an order of spins or orbitals brings, so the crystal may be unstable against one.", "The values with spin–orbit coupling rest on a further run, with no atom moved. All the others leave it out.", "The hull is built from a list of measured and predicted phases of these elements, in the same method. Most of those were relaxed by a learned potential and then loosely by DFT, which in a few left the potential's cell as it was.", "In our tests the cohesive energies of 22 transition metals missed by 0.4 eV per atom on average, and a compound carries its elements' errors in proportion.", "The states at the Fermi level are averaged over about 0.1 eV.", "A label such as Hf1 counts that element's sites, in the structure's order.", "The formation energy is relative to hcp Hf and ω-Zr (lower in r²SCAN than its usual form).", "Our list of phases has no other structure of this formula, so none was compared."], "structure": {"cell": {"a": 6.473, "b": 10.264, "c": 11.216}, "sites": [["Hf", "2a", 0, 0, 0], ["Hf", "4c", 0.2487, 0, 0.2476], ["Zr", "2a", 0, 0, 0.4977], ["Zr", "2b", 0.5, 0, 0.4976], ["Zr", "2b", 0.5, 0, 0.9993], ["Zr", "4c", 0.2496, 0, 0.7497], ["Zr", "4d", 0, 0.2489, 0.3325], ["Zr", "4e", 0.5, 0.2476, 0.3309], ["Zr", "8f", 0.2491, 0.2486, 0.0821]], "relaxed_in": "r²SCAN", "before_relaxation": {"source": "a calculated one from the Alexandria database", "space_group": "Amm2", "cell": {"a": 6.446, "b": 10.316, "c": 11.177}, "sites": [["Hf", "2a", 0, 0, 0], ["Hf", "4c", 0.2488, 0, 0.2481], ["Zr", "2a", 0, 0, 0.4978], ["Zr", "2b", 0.5, 0, 0.4978], ["Zr", "2b", 0.5, 0, 0.9995], ["Zr", "4c", 0.2495, 0, 0.7497], ["Zr", "4d", 0, 0.249, 0.3328], ["Zr", "4e", 0.5, 0.2478, 0.3312], ["Zr", "8f", 0.2492, 0.2485, 0.0824]]}}, "values": {"formation_energy_eV_per_atom": 0.012, "energy_above_hull_meV_per_atom": 29, "cohesive_energy_eV_per_atom": 5.8, "band_gap_eV": 0.0, "states_at_fermi_level_per_eV_per_atom": 0.73, "unenhanced_sommerfeld_coefficient_mJ_per_K2_per_mol_of_atoms": 1.71, "density_g_per_cm3": 7.67, "volume_Å3_per_atom": 23.28, "magnetic_order": "none", "formation_energy_with_spin_orbit_eV_per_atom": 0.01, "band_gap_with_spin_orbit_eV": 0.0, "states_at_fermi_level_with_spin_orbit_per_eV_per_atom": 0.74, "dimensions_of_bonding": 3, "is_polar": true, "nearest_neighbours_Å": {"Hf–Zr": 3.16, "Zr–Zr": 3.16}, "neighbours": {"Hf1": "10 Zr (4 at 3.16, 2 at 3.19 and 4 at 3.24 Å) and 2 Hf at 3.21 Å [anticuboctahedron]", "Hf2": "9 Zr at 3.16 to 3.24 Å and 3 Hf (1 at 3.21, 1 at 3.22 and 1 at 3.25 Å) [anticuboctahedron]", "Zr1, Zr2, Zr6 and Zr7": "10 Zr at 3.16 to 3.26 Å and 2 Hf at 3.16 to 3.24 Å [anticuboctahedron]", "Zr3": "8 Zr (4 at 3.16, 2 at 3.21 and 2 at 3.24 Å) and 4 Hf (2 at 3.22 and 2 at 3.24 Å) [anticuboctahedron]", "Zr4": "11 Zr at 3.18 to 3.26 Å and 1 Hf at 3.24 Å [anticuboctahedron]", "Zr5": "9 Zr at 3.16 to 3.24 Å and 3 Hf (2 at 3.17 and 1 at 3.19 Å) [anticuboctahedron]"}, "lowest_mixture_of_other_formulas": [{"formula": "HfZr2", "space_group": "P6/mmm", "share_of_atoms": 0.562, "formation_energy_eV_per_atom": -0.03, "structure_is_from": "OQMD"}, {"formula": "Zr", "share_of_atoms": 0.438}], "energy_above_that_mixture_meV_per_atom": 29}, "notes_on_the_results": {"notes": ["The relaxed crystal is itself among the listed phases, one from Alexandria.", "No lower state came from starting with parallel spins."]}, "run_times": {"relaxation_and_ground_state": ["The learned potential PET-MAD, first guess at the structure, which DFT may not use (16 atoms): 15 s on 4 vCPUs (AMD EPYC).", "r²SCAN single point, 2 runs (16 atoms): 38 s (96 k-points, light settings) and 57 s (24 k-points, spin-polarised) on 4 vCPUs (Intel Xeon).", "r²SCAN single point, 3 runs (16 atoms): from 14 s (96 k-points, spin-polarised, light settings) to 17 s (250 k-points) on 16 vCPUs (AMD EPYC), summing to 46 s.", "r²SCAN relaxation, 2 runs (16 atoms): 16 s (96 k-points, 5 steps) and 22 s (250 k-points, 3 steps) on 16 vCPUs (AMD EPYC).", "r²SCAN single point with band energies (16 atoms, 120 k-points, bands at 123 k-points): 41 s on 16 vCPUs (AMD EPYC).", "r²SCAN single point with density of states (16 atoms, 54 k-points, 432-point k-mesh for the density of states): 14 s on 16 vCPUs (AMD EPYC).", "r²SCAN+SOC single point with density of states (16 atoms, 54 k-points, 432-point k-mesh for the density of states): 1.9 min on 16 vCPUs (Intel Xeon).", "Together these used 74 vCPU-minutes."]}}